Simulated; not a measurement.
{"formula": "Ag2SO4", "space_group": "Fddd", "property": "point defect", "of": {"defect": "Ca on Ag's site"}, "method": {"name": "r²SCAN supercell at one k-point, searched from several starting structures in PBEsol, corrected for its size, and set against HSE06's band edges", "program": "VASP 6.6.1, with our DFT code for the band edges and the permittivity, and pydefect 0.10.1 for the correction", "known_error": "Twenty donors' levels were 0.15 eV from measured ones on average, but the seven deeper than 0.1 eV were 0.4 off and the worst 1.4; formation energies were 0.5 eV off for Schottky and Frenkel pairs, nearly all in halides, and a like calculation of neutral oxygen vacancies was 0.8 eV off."}, "notes": ["Charges from +1 to −1 were calculated, in a supercell of 56 atoms whose images lie 10.0 Å apart. There, at one mean-value k-point, away from Γ, VASP relaxed ten defect structures with PBEsol, and then, with r²SCAN, the best at each charge that the defect held. A relaxation stops, often at its first step in the second functional, once it is predicted to gain under 4 meV more in the first or 8 meV in the second, and that gain is counted. One that runs out of steps may have up to 50 meV left. The size correction (after Kumagai and Oba) uses a static permittivity of 6.1 to 15.6 by axis.", "Only the nearest neighbours are listed, so longer bonds may be left out.", "The remaining notes are on the crystal's structure and ground state.", "r²SCAN puts Cu's and Ag's filled d levels too high, so such a compound's gap is typically 0.8 to 1.5 eV too narrow, and can close."], "caution": "Some of these results are doubtful; see the notes after them.", "structure": {"origin_choice": 2, "cell": {"a": 5.573, "b": 10.963, "c": 12.541}, "sites": [["Ag", "16f", 0.125, 0.4263, 0.125], ["S", "8a", 0.125, 0.125, 0.125], ["O", "32h", 0.0267, 0.2955, 0.4436]], "relaxed_in": "r²SCAN", "starting_structure": "a measured one from the Crystallography Open Database"}, "values": {"stable_charges": null, "transition_levels": null, "formation_energy_with_fermi_level_at_valence_band_top_eV": null, "formation_energy_with_fermi_level_in_mid_gap_eV": null}, "ground_state": {"method": "r²SCAN", "program": "our DFT code", "energy_above_hull_meV_per_atom": 0, "magnetic_order": "none"}, "notes_on_the_results": {"notes": ["The band edges are HSE06's, by our DFT code, 3.0 eV apart. Aligned by the mean electrostatic potential, HSE06's valence-band top lies 0.88 eV below r²SCAN's, and its conduction-band bottom 0.49 eV above r²SCAN's, whose gap is 1.64 eV with the supercell's settings. Unless it is said below, a deep level stays put while those edges move, so its depth changes by that edge's shift.", "The defect's levels aren't settled, since at a charge of −1 the whole cell rearranged. Started from the same rearrangement, the perfect supercell gains nothing that matters in PBEsol, so the rearrangement is the defect's own, and reaches too far for this cell.", "The study goes on without counting those runs of the defect, so none of the numbers below is settled. That leaves no calculated state at a charge of −1, though one there may be stable. It may lie far lower, so any formation energy below may be far too high, and any charge beyond those that were calculated is a guess. As the Fermi level rises through the gap, the defect's charge goes from +1 to 0. (+1/0) is shallow: no deeper state of its electron was found, and a hydrogen-like model with a calculated band mass of 0.47 free-electron masses binds it by roughly 0.063 eV.", "At a charge of +1, it has 6 O at 2.35 to 2.47 Å, where Ag had 6 O at 2.36 to 2.71 Å.", "Formation energy, not settled: 1.52 eV with the Fermi level in mid-gap (0.02 eV at the valence-band top and 2.97 eV at the conduction-band bottom), under the conditions of growth that favour the defect most, with chemical potentials, counted from the elements at 0 K, of −8.05 eV for Ca and −0.30 eV for Ag, in equilibrium with solid Ag₃SO₄ from our own calculations and solid CaSO₄ from the Materials Project.", "At a charge of −1 at least one starting structure didn't settle, or rearranged the whole cell, and is left out. At a charge of −1 the extra electrons spread widely from each of the search's usual starting structures that settled in PBEsol, whose conduction band lies too low. So four distorted starting structures were relaxed again at a k-point where that band lies 1.09 eV higher. The lowest structure that kept those electrons localised is the best at that charge back at the usual k-point, but its distortion reaches too far for this cell. A DX centre isn't ruled out.", "These further numbers aren't settled. A state at a charge of −1 isn't counted, since the whole cell rearranged. If it is counted, then by r²SCAN's own states, at +1 and −1, (+1/−1) lies 0.56 eV below the conduction-band bottom.", "The remaining notes are on the crystal's structure and ground state.", "Its cell's b ends 7% longer than in the measured structure from which it began, which is beyond the usual error."]}, "run_times": {"this_property": ["Our DFT code, r²SCAN single point (14 atoms, 4×4×4 k-mesh): 10 s on 4 vCPUs (AMD EPYC).", "Our DFT code, HSE06 single point with band energies (14 atoms, 4×4×4 k-mesh, bands at 1 k-point): 40 s on 16 vCPUs (AMD EPYC).", "Our DFT code, r²SCAN single point with band energies (14 atoms, 162 k-points, bands at 4 k-points): 15 s on 4 vCPUs (AMD EPYC).", "Our DFT code, r²SCAN DFPT Γ-point phonons, permittivity and Born charges with their ground state (14 atoms, 96 k-points, further k-points of its own for the field's response): 38 s on 16 vCPUs (AMD EPYC).", "pydefect, finite-size charge corrections, 11 runs: 2 to 3 s each on 4 vCPUs (Intel Xeon), summing to 23 s.", "Its runs, timed or not, include those on the perfect crystal, and any on an element, but not those behind its hull of competing phases."]}}